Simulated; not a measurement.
{"formula": "Cs3TlMn2Cl8", "space_group": "P-3m1", "property": "effective masses", "method": {"name": "r²SCAN+U+rVV10 without spin–orbit coupling or phonons, as the bare bands' conductivity masses, averaged over each edge's carriers at 300 K", "program": "The DFT code and BoltzTraP2 26.3.1"}, "notes": ["A carrier's mass is the harmonic mean over directions.", "The distance to the next band is the least at one k-point, among the states within 0.1 eV of the edge.", "Spin–orbit coupling on its heavy atoms can change the masses markedly.", "The moments are held in their order, which a real crystal may have lost at 300 K. Another order, even of nearly the same energy, can halve or double a heavy mass.", "These masses can depend strongly on the U, and with the same U two codes differed by a quarter in one of our tests. Real carriers in such a crystal may hop as small polarons, which are left out.", "The remaining notes are on the crystal's structure and ground state.", "In our tests on five chlorides and bromides, the gap in r²SCAN with a U was up to 1.5 eV too narrow.", "With spin–orbit coupling a gap in r²SCAN+U+rVV10 is usually too narrow, so it needn't be nearer the real one than the gap without.", "r²SCAN+U+rVV10 can choose the wrong magnetic order, or give one to a crystal that really has none."], "caution": "Some of these results are doubtful; see the notes after them.", "structure": {"cell": {"a": 7.476, "c": 9.855}, "sites": [["Cs", "1a", 0, 0, 0], ["Cs", "2d", "1/3", "2/3", 0.385], ["Tl", "1b", 0, 0, 0.5], ["Mn", "2d", "1/3", "2/3", 0.8179], ["Cl", "2d", "1/3", "2/3", 0.0516], ["Cl", "6i", 0.1706, 0.8294, 0.7077]], "relaxed_in": "r²SCAN+U+rVV10 (U = 1.7 eV on Mn)", "starting_structure": "a calculated one from the Alexandria database"}, "values": {"electron_mass_mₑ": 3.8, "electron_masses_by_direction_mₑ": {"in the ab plane": 2.8, "along c": 15}, "electron_density_of_states_mass_mₑ": 7.5, "effective_density_of_conduction_states_at_300_K_per_cm3": 5.1e+20, "conduction_bottom_at": "L", "distance_to_the_next_conduction_band_of_its_spin_eV": 0.14, "hole_mass_mₑ": 8.1, "hole_masses_by_direction_mₑ": {"in the ab plane": 6.6, "along c": 15}, "hole_density_of_states_mass_mₑ": 7.7, "effective_density_of_valence_states_at_300_K_per_cm3": 5.4e+20, "valence_top_at": "K", "distance_to_the_next_valence_band_of_its_spin_eV": 0.29}, "ground_state": {"method": "r²SCAN+U+rVV10", "program": "dft", "energy_above_hull_meV_per_atom": 81, "magnetic_order": "antiferromagnetic"}, "notes_on_the_results": {"on_the_method": {"known_error": "We have no test on magnets or on bands as narrow as its electrons' and holes', whose masses depend strongly on the functional and the U, and whose real carriers often hop as small polarons."}}, "run_times": {"this_property": ["r²SCAN+U+rVV10 single point with band energies, 5 runs (14 atoms, 100 k-points, spin-polarised): from 19 s (bands at 8 k-points) to 2.3 min (bands at 320 k-points) on 16 vCPUs (Intel Xeon), summing to 6.0 min.", "BoltzTraP2, band interpolation and Boltzmann transport (14 atoms, 12 bands, 139 irreducible k-points): 4 s on 4 vCPUs (Intel Xeon).", "Together these used 96 vCPU-minutes."]}}